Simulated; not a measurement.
{"formula": "Nb3Si", "space_group": "P4_2/n", "property": "surface energy and work function", "of": {"face": "(0 0 1)", "termination": "Nb, with Nb at 0.10 Å and NbSi at 1.08 Å beneath it as cut"}, "method": {"name": "r²SCAN on a slab", "program": "dft", "known_error": "In our r²SCAN tests, work functions were 0.2 eV too low on average and up to 0.7 (37 faces of 16 crystals), and five elements' mean surface energies within 21% of measurement; compounds' are untested."}, "notes": ["The surface stress is rough: in our test on one face of a metal, it went from 0.8 to 1.9 N/m with the mesh and the thickness.", "The cut parts a slightly buckled plane of atoms, and a face that ends in the whole plane can have very different values.", "The cut breaks 42.1 Nb–Nb (2.91 to 3.55 Å) and 15.3 Nb–Si (2.61 to 2.71 Å) bonds per nm², for the two new faces together.", "The slab is bare and stoichiometric. A learned potential (PET-OMat) chose its cut and starting positions, from which r²SCAN relaxed it. A reconstruction may have been missed, and no other thickness was tried."], "structure": {"origin_choice": 2, "cell": {"a": 10.227, "c": 5.206}, "sites": [["Nb", "8g", 0.0363, 0.5602, 0.2351], ["Nb", "8g", 0.1042, 0.2336, 0.0239], ["Nb", "8g", 0.153, 0.6652, 0.7158], ["Si", "8g", 0.0443, 0.2217, 0.5303]], "relaxed_in": "r²SCAN", "starting_structure": "a measured one from the Crystallography Open Database", "slab": {"atoms": 64, "thickness_A": 10.4, "surface_cell": {"a": 10.23, "b": 10.23, "gamma": 90.0}}}, "values": {"surface_energy_J_per_m2": 2.6, "work_function_eV": 3.52, "tensile_surface_stress_averaged_over_directions_N_per_m": 1.9, "outer_atoms_move_out_from_slab_middle_A": {"Nb": -0.09}}, "ground_state": {"method": "r²SCAN", "program": "dft", "energy_above_hull_meV_per_atom": 11, "magnetic_order": "none"}, "notes_on_the_results": {"notes": ["Another cut of this face gives 2.52 J/m²."]}, "run_times": {"this_property": ["The learned potential PET-OMat, first guess at the structure, which DFT may not use (32 atoms): 9 s on 4 vCPUs (AMD EPYC).", "The learned potential PET-OMat, screening and relaxations of candidate slabs, 4 runs: from 46 s (at most 112 atoms, 1 face) to 4.2 min (at most 186 atoms, 2 faces) on 16 vCPUs, summing to 8.3 min.", "r²SCAN relaxation in a fixed cell, 4 runs (cell with vacuum, 7 steps): from 2.0 min (32 atoms, 28 k-points) to 19 min (64 atoms, 16 k-points) on 16 vCPUs, summing to 33 min.", "r²SCAN single point, 7 runs: from 33 s (32 atoms, 468 k-points) to 6.3 min (64 atoms, 44 k-points, cell with vacuum) on 16 vCPUs, summing to 18 min.", "Together these used 16 vCPU-hours.", "These runs were for 4 cuts of its faces together."]}}